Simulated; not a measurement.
{"formula": "K2Sc2UTe6", "space_group": "C2/m", "property": "orbital make-up of the electronic states", "method": {"name": "r²SCAN+rVV10, with Löwdin's projections of the states", "program": "our DFT code", "known_error": "In our tests on 61 crystals, our DFT code and VASP agreed within 0.05 eV on a centre and 1 point on a share nine times in ten, but another choice of orbitals often changes a share by 10 to 60% of itself, and typically moves a centre by 0.1 eV, or by 0.3 for an early metal's d and 0.7 for a metal's p."}, "notes": ["Our DFT code projects the states on free atoms' orbitals, made orthogonal by Löwdin's method, and our own script averages over energy, so counts and shares are approximate.", "A shell's centre is the mean energy of the middle 80% of its filled states, over all its element's atoms, and its marks are the means around their 10% and 90% points. Its count includes its share of the bonds, so a formally empty shell has one too.", "Energies are from the valence-band top, and states are counted down to −12 eV, or −17 for K 3p, Sc 3d, U 6d, Te 5s and Te 5p. A shell may have gaps between its marks, so its centre is a mean and needn't be a level. Weight in a distant band can pull a mark far out, and the centre too.", "In reality the 5f states of U are much changed by spin–orbit coupling and by correlation, which are left out, so their figures are only a rough guide.", "The shares of the highest filled and the lowest empty state are means over any states that are degenerate with them. Those within 0.3 eV can differ, since a flatter band nearby can outweigh that state.", "The rest of the states lies in shells that aren't named, such as most elements' outer s, or in no orbital, as between the atoms. Most metals' empty p shells aren't projected on, so their neighbours' counts and shares take in part of that weight.", "The d shells of Sc and U are wide enough to take in part of the neighbours' states, so their weight in the filled states can be too high.", "These states are calculated without spin–orbit coupling, which would split Te 5p.", "The remaining notes are on the crystal's structure and ground state.", "A partly filled 5f shell has several states in r²SCAN, and a calculation can end in one that is up to 0.1 eV per atom above the lowest, with another gap and another ranking of the magnetic orders.", "The ground state's moments on uranium are the spins alone, without the orbital moments that spin–orbit coupling brings. The real moments on uranium, and their order, may be quite different, or they may vanish.", "Spin–orbit coupling, which is left out, splits the 5f bands of uranium, and may change the band gap markedly.", "With moments on an open 5f shell, the gap in r²SCAN+rVV10 was typically one to two thirds of HSE06's in our tests, both without spin–orbit coupling, which may narrow them.", "r²SCAN+rVV10 can choose the wrong magnetic order, or give one to a crystal that really has none."], "values": {"filled_shells": {"K 3p": {"electrons_per_atom": 6.0, "centre_eV": -14.24, "lower_mark_eV": -14.3, "upper_mark_eV": -14.2}, "Sc 3d": {"electrons_per_atom": 1.6, "centre_eV": null, "lower_mark_eV": null, "upper_mark_eV": -1.3}, "U 6d": {"electrons_per_atom": 2.5, "centre_eV": null, "lower_mark_eV": null, "upper_mark_eV": -1.6}, "U 5f": {"electrons_per_atom": 2.9, "centre_eV": -0.7, "lower_mark_eV": -1.8, "upper_mark_eV": -0.3}, "Te 5s": {"electrons_per_atom": 1.7, "centre_eV": -10.53, "lower_mark_eV": -11.0, "upper_mark_eV": -9.7}, "Te 5p": {"electrons_per_atom": 4.7, "centre_eV": -2.12, "lower_mark_eV": -3.4, "upper_mark_eV": -1.0}}, "shares_within_0.3_eV_of_the_valence_band_top_percent": {"U 5f": 66, "Te 5p": 28, "Sc 3d": 4, "U 6d": 1, "the rest": 1}, "shares_within_0.3_eV_of_the_conduction_band_bottom_percent": {"U 5f": 72, "Te 5p": 16, "Sc 3d": 9, "the rest": 3}, "shares_of_the_highest_filled_state_percent": {"Te 5p": 55, "U 5f": 43, "Sc 3d": 1, "the rest": 1}, "shares_of_the_lowest_empty_state_percent": {"U 5f": 76, "Sc 3d": 13, "Te 5p": 8, "Te 5s": 1, "the rest": 2}}, "structure": {"cell": {"a": 7.424, "b": 12.812, "c": 8.564, "beta": 106.11}, "sites": [["K", "4g", 0, 0.1628, 0], ["Sc", "4h", 0, 0.3327, 0.5], ["U", "2c", 0, 0, 0.5], ["Te", "4i", 0.2823, 0, 0.2965], ["Te", "8j", 0.2404, 0.1707, 0.7043]], "relaxed_in": "r²SCAN+rVV10", "starting_structure": "a calculated one from the Alexandria database"}, "ground_state": {"method": "r²SCAN+rVV10", "program": "our DFT code", "energy_above_hull_meV_per_atom": 27, "magnetic_order": "antiferromagnetic"}, "notes_on_the_results": {"notes": ["Part of Sc 3d lies far down, among the s bands, which pull its lower mark down to −6.4 eV, and can pull its centre too, which comes out at −2.14 eV, so neither is given as a value.", "Part of U 6d lies far down, among the s bands, which pull its lower mark down to −10.6 eV, and can pull its centre too, which comes out at −3.46 eV, so neither is given as a value.", "The highest energy at which K 3p holds most of the states is −14.19 eV, and the next band begins 2.70 eV above that."]}, "run_times": {"this_property": ["Our DFT code, r²SCAN+rVV10 single point with density of states (22 atoms, 48 k-points, 280-point k-mesh for the density of states, spin-polarised): 8.0 min on 16 vCPUs (Intel Xeon)."]}}